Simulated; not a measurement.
{"formula": "MgAl3", "space_group": "P6_3/mmc", "property": "electric field gradients and quadrupole couplings", "method": {"name": "r²SCAN", "program": "dft", "known_error": "In our tests on 74 crystals, 83 quadrupole couplings of various elements lay typically 10% from the measured ones, and within 25% four times in five, though small ones can be far off."}, "notes": ["The gradients are for atoms at rest. Vzz is the tensor's principal value of largest size. A coupling is the size of eQVzz/h, for the isotope's tabulated quadrupole moment Q (Stone, IAEA, INDC(NDS)-0833, 2021)."], "caution": "Some of these results are doubtful; see the notes after them.", "structure": {"cell": {"a": 5.817, "c": 4.723}, "sites": [["Mg", "2c", "1/3", "2/3", 0.25], ["Al", "6h", 0.8389, 0.6778, 0.25]], "relaxed_in": "r²SCAN", "starting_structure": "a calculated one from the Materials Project"}, "values": {"sites": {"Mg": {"Vzz_1e21_V_per_m2": 0.24, "asymmetry": 0.0, "isotope": "25Mg", "quadrupole_coupling_size_MHz": 1.14, "highest_NQR_line_MHz": 0.343}, "Al": {"Vzz_1e21_V_per_m2": 0.17, "asymmetry": 0.19, "Vzz_axis": "at right angles to c", "isotope": "27Al", "quadrupole_coupling_size_MHz": 0.593, "highest_NQR_line_MHz": 0.177}}}, "ground_state": {"method": "r²SCAN", "program": "dft", "energy_above_hull_meV_per_atom": 39, "magnetic_order": "none"}, "notes_on_the_results": {"notes": ["At Al, a coarser mesh of k-points changes the gradient by 12%.", "By Löwdin's projections, Al's p orbital along the axis of Vzz holds 0.75 electrons, and the two across it 0.81 each on average. These counts move charge from anions to cations, so they compare only between sites with like neighbours, and to about 0.03 electron. In our tests an imbalance of under 0.2 electron followed the gradient poorly.", "At Mg, a coarser mesh of k-points may change the gradient by up to a quarter, or by 0.04 × 10²¹ V/m² where it is small.", "The remaining notes are on the crystal's structure and ground state.", "Another structure of this formula, one built by analogy with a form of MgGa₃, in space group Pm-3m, lies 21 meV per atom below the crystal."]}, "run_times": {"this_property": ["r²SCAN single point with electric field gradients (8 atoms, 3,332 k-points): 5 s on 16 vCPUs (Intel Xeon).", "r²SCAN single point with electric field gradients (8 atoms, 1,694 k-points): 17 s on 4 vCPUs (Intel Xeon).", "r²SCAN single point (8 atoms, 891 k-points): 11 s on 4 vCPUs (Intel Xeon).", "Together these used 3.2 vCPU-minutes."]}}